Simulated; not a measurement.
{"formula": "BiOBr", "space_group": "P4/nmm", "property": "Seebeck coefficient against doping and temperature", "of": {"carriers": "electrons"}, "method": {"name": "Boltzmann equation at a constant relaxation time, on HSE06's bands with spin–orbit coupling, as our own script fitted them to its levels and r²SCAN's", "program": "The DFT code and BoltzTraP2 26.3.1", "known_error": "In our only tests with gaps over 1 eV in r²SCAN, on three oxides and TiCoSb, whose gaps reach 2.2 eV, it fell short of all 14 measured coefficients, typically by a third. Our checks add no k-points between the lines that a note describes, so a value can occasionally be off by several times what they show, above all where many bands cross near an edge, as in a supercell."}, "notes": ["Each mass is that of one parabolic band with as many electrons and the same conductivity or Seebeck coefficient.", "The values without an axis are for grains of all orientations side by side.", "While one sign of carrier conducts, the coefficient depends on how the relaxation time changes with energy, and not on its length. The second set of values has scattering in proportion to the density of states, which in doped crystals missed measurements by more, nearly always falling short, and sometimes had the wrong sign.", "Doping only moves the Fermi level in the static crystal's bands, which is crude at 10²¹ per cm³. Phonon drag and polarons are left out, and whether the crystal can be so doped or so heated isn't calculated.", "The remaining notes are on the crystal's structure and ground state.", "Without spin–orbit coupling, a wide gap in r²SCAN+rVV10 of an oxide of Bi is typically within about 10% of the measured edge of absorption.", "With spin–orbit coupling a gap in r²SCAN+rVV10 is usually too narrow, so it needn't be nearer the real one than the gap without."], "structure": {"origin_choice": 2, "cell": {"a": 3.919, "c": 8.161}, "sites": [["Bi", "2c", 0.25, 0.25, 0.1525], ["O", "2a", 0.75, 0.25, 0], ["Br", "2c", 0.25, 0.25, 0.6576]], "relaxed_in": "r²SCAN+rVV10", "starting_structure": "a measured one from the Crystallography Open Database"}, "values": {"net_doping_per_cm3": [1e+18, 1e+19, 1e+20, 1e+21], "seebeck_coefficient_microvolt_per_K": {"300 K": [-418, -225, -80, -17], "600 K": [-514, -318, -146, -38], "900 K": [-573, -376, -192, -63]}, "seebeck_coefficient_with_scattering_by_density_of_states_microvolt_per_K": {"300 K": [-379, -187, -38, 3], "600 K": [-457, -262, -90, 5], "900 K": [-509, -312, -131, 0]}, "seebeck_coefficient_by_axis_microvolt_per_K": {"a": {"300 K": [-417, -224, -81, -17], "600 K": [-514, -318, -146, -39], "900 K": [-573, -376, -192, -63]}, "c": {"300 K": [-426, -230, -77, -13], "600 K": [-513, -317, -142, -31], "900 K": [-570, -373, -188, -56]}}, "conductivity_over_relaxation_time_1e18_per_ohm_m_s": {"300 K": [0.066, 0.66, 6.4, 47], "600 K": [0.064, 0.64, 6.2, 45], "900 K": [0.061, 0.61, 5.9, 43]}, "conductivity_over_relaxation_time_by_axis_1e18_per_ohm_m_s": {"a": {"300 K": [0.091, 0.91, 8.8, 64], "600 K": [0.088, 0.88, 8.5, 63], "900 K": [0.084, 0.84, 8.2, 60]}, "c": {"300 K": [0.016, 0.17, 1.6, 11], "600 K": [0.016, 0.16, 1.6, 11], "900 K": [0.015, 0.15, 1.5, 10]}}, "fermi_level_above_the_conduction_band_bottom_eV": {"300 K": [-0.06, 0.0, 0.13, 0.5], "600 K": [-0.18, -0.06, 0.11, 0.49], "900 K": [-0.32, -0.14, 0.08, 0.47]}, "conductivity_mass_in_electron_masses": {"300 K": [0.43, 0.43, 0.44, 0.6], "600 K": [0.44, 0.44, 0.45, 0.62], "900 K": [0.46, 0.46, 0.47, 0.65]}, "seebeck_mass_in_electron_masses": {"300 K": [0.55, 0.55, 0.6, 0.56], "600 K": [0.58, 0.59, 0.63, 0.64], "900 K": [0.62, 0.62, 0.64, 0.71]}, "highest_power_factor_over_relaxation_time_1e10_W_per_m_K2_s": {"300 K": 4.4, "600 K": 14, "900 K": 24}, "doping_at_that_power_factor_per_cm3": {"300 K": 2e+20, "600 K": 2e+20, "900 K": 2e+20}, "seebeck_coefficient_at_that_power_factor_microvolt_per_K": {"300 K": -64, "600 K": -118, "900 K": -139}, "with_a_coefficient_of_at_least_100_microvolt_per_K": {"highest_power_factor_over_relaxation_time_1e10_W_per_m_K2_s": {"300 K": 4.0}, "doping_at_that_power_factor_per_cm3": {"300 K": 4e+19}, "seebeck_coefficient_at_that_power_factor_microvolt_per_K": {"300 K": -120}}, "gap_of_these_bands_eV": 2.69}, "ground_state": {"method": "r²SCAN+rVV10", "program": "dft", "energy_above_hull_meV_per_atom": 0, "magnetic_order": "none"}, "notes_on_the_results": {"notes": ["The bands are r²SCAN's, corrected by a fit to HSE06's own levels at 46 k-points. Near the edges the fit misses a point that is left out of it by about 2 meV, on average.", "The bands have a gap of 2.69 eV, against a gap of 2.21 eV in r²SCAN with spin–orbit coupling.", "Within 0.3 eV of their bottom, the conduction bands have minima at Z (one valley) and at Z (one valley, 0.15 eV higher). Valleys with a barrier of under 15 meV between them count as one. Where two bands cross, the interpolation can make the crossing look like a valley.", "The sums count the calculated bands' states within 1.2 eV of the band edges, with BoltzTraP2's limit on the Fermi function's argument (fd._FD_XMAX) set to 60. For the second set, our script finds the mean squared velocity at each energy in bins of 0.005 meV, on up to eight randomly shifted k-meshes.", "BoltzTraP2 interpolated the bands from 561 k-points that symmetry leaves distinct, and misses further points near the edges by about 1 meV. The crystal's lattice planes lie up to 8.2 Å apart, so each k-point near a band edge was put on a line of 12 across the zone, at right angles to those planes. As a check, the sums were repeated with lines of half as many, and with a Fourier series that is smoother from one line to the next, each time with other random shifts. That changes the given tables of Seebeck coefficients and conductivities by 1% or less, with a coefficient's size taken as at least 86 μV/K and at most 500.", "The highest power factor is sought among the dopings of 10¹⁷ to 10²¹ per cm³ that give the coefficient the carriers' own sign, and leave the Fermi level within 0.5 eV of the gap. At 300 K its coefficient is under 100 μV/K in size, so the carriers' own conduction of heat would leave a poor thermoelectric."]}, "run_times": {"this_property": ["r²SCAN single point, 2 runs (6 atoms): 3 s (64 k-points) and 5 s (294 k-points) on 4 vCPUs (AMD EPYC).", "r²SCAN single point with band energies, 2 runs (6 atoms, 64 k-points): 4 s (bands at 17 k-points) and 6 s (bands at 71 k-points) on 4 vCPUs (AMD EPYC).", "r²SCAN+SOC single point with band energies, 2 runs (6 atoms, 64 k-points): 10 s (bands at 12 k-points) and 14 s (bands at 40 k-points) on 4 vCPUs (AMD EPYC).", "r²SCAN+SOC single point with band energies, 3 runs (6 atoms, 64 k-points): from 8 s (bands at 71 k-points) to 15 s (bands at 141 k-points) on 16 vCPUs (AMD EPYC), summing to 32 s.", "Gaussian-process model of a hybrid's correction to the bands, 3 runs: 1 s each on 4 vCPUs, summing to 3 s.", "HSE06+SOC single point with band energies, 2 runs (6 atoms, 75 k-points, light settings): 45 s (bands at 15 k-points) and 53 s (bands at 19 k-points) on 16 vCPUs (AMD EPYC).", "r²SCAN+SOC single point with band energies, 2 runs (6 atoms, 64 k-points, bands at 151 k-points): 9 to 12 s each on 16 vCPUs (Intel Xeon).", "BoltzTraP2, band interpolation and Boltzmann transport, 3 runs (6 atoms, 7 bands): from 17 s to 21 s (both of those: 561 irreducible k-points) on 4 vCPUs (AMD EPYC), summing to 56 s.", "BoltzTraP2, band interpolation and search for valleys (6 atoms, 7 bands, 265 irreducible k-points): 5 s on 4 vCPUs (AMD EPYC).", "Together these used 47 vCPU-minutes."]}}